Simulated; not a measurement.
{"material": "amorphous Hf₅₁Ba₁₇Al₁₆Ta₁₆ oxide", "family": "amorphous high-κ oxides", "design": {"base": "Hf", "second": "Ba", "second_percent": 17, "third": "Al", "third_percent": 16, "fourth": "Ta", "fourth_percent": 16, "nitrogen": 0}, "nominal_atomic_percent": {"Al": 5.65, "Ba": 6.01, "Hf": 18.02, "O": 64.66, "Ta": 5.65}, "method": "One cell of this glass, which learned potentials quenched from the melt and DFT then relaxed. One cell's values scatter about the glass's. Springs kept the hot anions from pairing. So fast a quench leaves more disorder than a real glass has, and the composition may really crystallise or unmix. VASP then calculated the cells in r²SCAN+rVV10 at one k-point, without spin. A cell counts as relaxed if no force is over 0.15 eV/Å. A learned potential proposes how the ions follow a strain or a field, and directions in which it slides are pinned. That can leave one cell's modulus a fifth too high. The moduli are Voigt's averages, an upper bound. Neighbours are counted within 1.32 times the cation's usual distance to its three nearest anions, and their means are over the cations. The mean bond length averages each kind of bond's median. The formation energy is from the elements' crystals and molecules, whose runs had their own cutoff and k-meshes, with no correction. The electrons' responses are plain r²SCAN's. The spectrum is of independent electrons on a finer mesh, with the empty bands raised by HSE06's shift. Tauc's line is fitted where α is 30,000 to 200,000 per cm, and no gap is given where it ends well below the cells' lowest transitions. The index is at 633 nm, from ε∞ in a finite field, with that spectrum's dispersion.", "check_against_measurements": {"summary": "Against measurements on dense films and bulk glasses of oxides and oxynitrides, this method's mean error, and its root-mean-square error in a change, were: density 1% low and 5% (45 cases); Young's modulus 18% low and 21% (29 cases); index 1% high and 3% (34 cases); dielectric constant κ 3% low and 37% (76 cases); Tauc gap 13% low and 23% (31 cases, and 1 with no value). Over amorphous materials of all sorts, they were 1% high and 2% for 50 bond lengths, and 1% high and 13% for 53 coordination numbers. No formation energy or thermal conductivity was compared.", "properties": {"density": {"bar": "met", "least_change_taken_as_resolved": "12%"}, "Young's modulus": {"bar": "missed, with an error in a change of 21% (23% among films), against a bar of 11% and 64% for predicting no change", "least_change_taken_as_resolved": "26%"}, "refractive index": {"bar": "missed, with an error in a change of 4.1% among films, against a bar of 3.5% and 19% for predicting no change", "least_change_taken_as_resolved": "7%"}, "dielectric constant κ": {"bar": "missed, with an error in a change of 37% (45% among films), against a bar of 15% and 90% for predicting no change", "least_change_taken_as_resolved": "57%"}, "Tauc gap": {"bar": "missed, with an error in a change of 23%, against a bar of 9% and 39% for predicting no change", "least_change_taken_as_resolved": "26%"}, "mean bond length": {"bar": "missed, with an error in a change of 2.7% among films, against a bar of 2% and 22% for predicting no change", "least_change_taken_as_resolved": "4%"}, "mean coordination number": {"bar": "missed, with an error in a change of 13% (15% among films), against a bar of 10% and 69% for predicting no change", "least_change_taken_as_resolved": "17%"}}}, "atoms_in_the_cell": {"Al": 5, "Ba": 6, "Hf": 18, "O": 62, "Ta": 5}, "density_g_per_cm3": 7.753, "youngs_modulus_gpa": 113.372, "mean_coordination": 6.441, "mean_bond_length_angstrom": 2.242, "formation_energy_ev_per_atom": -3.508, "static_dielectric_constant": 15.986, "refractive_index": 1.981, "tauc_gap_ev": 5.361, "bulk_modulus_gpa": 98.287, "shear_modulus_gpa": 43.346, "electronic_dielectric_constant": 3.815, "hse06_gap_between_levels_at_gamma_ev": 5.224, "failures": [], "structure_from_the_learned_potential": {"cubic_cell_side_angstrom": 10.936, "positions_angstrom": {"Al": [[4.316, 0.358, 10.434], [10.546, 1.488, 10.288], [7.118, 0.604, 5.571], [8.209, 10.044, 3.25], [9.464, 4.429, 9.226]], "Ba": [[6.541, 4.211, 5.065], [4.208, 4.349, 8.54], [2.611, 2.987, 4.196], [3.626, 7.912, 9.939], [0.03, 6.184, 5.962], [9.064, 4.039, 1.724]], "Hf": [[3.706, 6.487, 5.249], [5.366, 7.475, 2.323], [5.152, 4.187, 1.333], [7.865, 2.344, 7.86], [7.963, 6.612, 7.952], [10.933, 6.591, 10.598], [7.179, 9.947, 8.818], [10.343, 1.721, 5.107], [7.249, 1.217, 0.502], [9.307, 9.212, 10.809], [10.611, 0.629, 1.985], [0.641, 9.822, 4.549], [1.652, 3.736, 0.155], [5.323, 0.971, 3.011], [4.754, 1.06, 7.586], [6.679, 8.147, 5.426], [0.351, 10.134, 8.386], [2.12, 6.177, 2.222]], "O": [[2.9, 2.162, 6.94], [9.292, 5.813, 3.536], [7.561, 10.163, 10.858], [3.967, 1.616, 9.289], [3.585, 3.484, 0.339], [9.399, 9.662, 1.91], [9.122, 7.223, 0.735], [10.385, 8.185, 4.2], [2.025, 6.054, 4.223], [9.745, 10.873, 4.004], [8.306, 4.322, 7.721], [0.763, 9.252, 6.512], [1.915, 6.005, 10.891], [9.266, 10.125, 8.753], [2.519, 8.994, 4.571], [10.397, 2.306, 3.193], [7.813, 6.547, 5.934], [1.139, 10.101, 2.492], [5.164, 10.308, 9.153], [5.842, 8.021, 0.453], [2.57, 7.084, 6.831], [7.318, 0.515, 2.584], [0.113, 8.392, 9.753], [3.278, 7.934, 1.86], [8.355, 1.874, 5.832], [0.331, 7.089, 1.791], [5.546, 6.842, 4.287], [0.989, 1.022, 9.112], [5.686, 1.318, 4.954], [7.416, 9.991, 4.882], [2.372, 9.512, 8.365], [7.65, 8.224, 3.186], [4.207, 4.76, 5.838], [9.233, 1.594, 0.734], [6.78, 0.331, 7.25], [4.948, 9.565, 2.876], [7.268, 8.549, 7.311], [6.19, 6.329, 8.679], [0.764, 2.014, 0.673], [5.95, 2.787, 7.407], [1.547, 3.68, 8.908], [9.72, 2.617, 9.071], [3.854, 10.664, 6.427], [3.196, 10.242, 0.416], [10.827, 0.841, 6.994], [10.609, 4.567, 10.672], [7.276, 1.32, 9.447], [10.683, 10.716, 10.888], [5.049, 2.977, 3.001], [6.692, 5.866, 1.677], [5.274, 0.868, 0.873], [4.712, 8.196, 6.201], [4.156, 5.69, 2.427], [7.918, 7.941, 9.62], [0.356, 3.286, 6.136], [8.098, 5.141, 10.184], [1.505, 4.318, 2.068], [1.145, 0.803, 4.728], [6.812, 3.136, 0.874], [5.119, 5.519, 10.664], [3.341, 0.68, 2.968], [10.013, 6.083, 8.627]], "Ta": [[6.798, 6.454, 10.683], [2.909, 9.067, 6.569], [1.204, 2.326, 7.64], [9.464, 7.418, 2.743], [3.07, 9.875, 2.252]]}}, "structure_relaxed_by_dft": {"cubic_cell_side_angstrom": 10.913, "positions_angstrom": {"Al": [[4.286, 0.356, 10.414], [10.514, 1.477, 10.267], [7.103, 0.613, 5.556], [8.195, 10.025, 3.25], [9.443, 4.426, 9.195]], "Ba": [[6.554, 4.198, 5.033], [4.184, 4.359, 8.513], [2.621, 2.995, 4.195], [3.583, 7.891, 9.94], [0.024, 6.15, 5.935], [9.051, 4.031, 1.714]], "Hf": [[3.707, 6.47, 5.244], [5.367, 7.459, 2.319], [5.143, 4.178, 1.327], [7.848, 2.339, 7.841], [7.954, 6.597, 7.926], [10.912, 6.576, 10.578], [7.158, 9.929, 8.799], [10.315, 1.723, 5.092], [7.228, 1.211, 0.5], [9.283, 9.188, 10.784], [10.59, 0.619, 1.979], [0.641, 9.804, 4.546], [1.652, 3.725, 0.161], [5.307, 0.96, 3.01], [4.746, 1.07, 7.566], [6.674, 8.135, 5.412], [0.355, 10.103, 8.372], [2.124, 6.158, 2.217]], "O": [[2.898, 2.156, 6.917], [9.272, 5.784, 3.541], [7.544, 10.139, 10.839], [3.95, 1.619, 9.269], [3.583, 3.459, 0.337], [9.374, 9.635, 1.91], [9.11, 7.206, 0.729], [10.355, 8.169, 4.202], [2.022, 6.046, 4.221], [9.73, 10.843, 4.005], [8.288, 4.328, 7.701], [0.765, 9.223, 6.502], [1.916, 5.978, 10.887], [9.245, 10.117, 8.747], [2.524, 8.982, 4.548], [10.357, 2.305, 3.182], [7.801, 6.524, 5.909], [1.129, 10.072, 2.489], [5.149, 10.292, 9.137], [5.832, 8.017, 0.446], [2.591, 7.056, 6.848], [7.306, 0.519, 2.584], [0.121, 8.371, 9.719], [3.284, 7.909, 1.86], [8.329, 1.896, 5.802], [0.332, 7.076, 1.794], [5.533, 6.834, 4.279], [0.973, 1.022, 9.092], [5.661, 1.317, 4.957], [7.406, 9.976, 4.877], [2.376, 9.512, 8.351], [7.627, 8.202, 3.18], [4.208, 4.736, 5.815], [9.209, 1.583, 0.726], [6.783, 0.344, 7.236], [4.947, 9.55, 2.885], [7.268, 8.537, 7.289], [6.167, 6.316, 8.653], [0.76, 2.007, 0.668], [5.938, 2.799, 7.4], [1.542, 3.674, 8.889], [9.693, 2.611, 9.051], [3.868, 10.635, 6.401], [3.18, 10.214, 0.426], [10.801, 0.829, 6.963], [10.587, 4.558, 10.639], [7.246, 1.315, 9.425], [10.666, 10.684, 10.872], [5.062, 2.973, 2.991], [6.673, 5.848, 1.666], [5.253, 0.861, 0.876], [4.715, 8.174, 6.201], [4.148, 5.664, 2.432], [7.898, 7.926, 9.596], [0.349, 3.29, 6.116], [8.082, 5.138, 10.155], [1.488, 4.299, 2.076], [1.15, 0.809, 4.709], [6.804, 3.136, 0.858], [5.074, 5.524, 10.645], [3.322, 0.687, 2.968], [9.998, 6.081, 8.599]], "Ta": [[6.768, 6.447, 10.638], [2.913, 9.047, 6.558], [1.196, 2.321, 7.62], [9.448, 7.396, 2.739], [3.061, 9.848, 2.27]]}}, "run_times": ["melt and quench on the learned potential PET-MAD-S 1.6 (with VASP's single points, to correct its pressure), 6 runs (96 to 102 atoms): 6,285 to 9,262 s each on 4 vCPUs (AMD EPYC).", "r²SCAN+rVV10 relaxation in VASP, 6 runs (96 to 102 atoms): 331 to 1,848 s each on 16 vCPUs (AMD EPYC, Intel Xeon).", "r²SCAN response to a field in VASP, 4 runs (96 to 102 atoms): 1,031 to 2,199 s each on 16 vCPUs (AMD EPYC, Intel Xeon).", "r²SCAN+rVV10 force constants in VASP, 4 runs (96 to 102 atoms): 331 to 863 s each on 16 vCPUs (AMD EPYC).", "r²SCAN+rVV10 elastic constants in VASP, 6 runs (96 to 102 atoms): 909 to 2,317 s each on 16 vCPUs (AMD EPYC, Intel Xeon).", "HSE06 levels in VASP, 4 runs (96 to 102 atoms): 159 to 430 s each on 16 vCPUs (AMD EPYC, Intel Xeon).", "r²SCAN optical spectrum in VASP, 4 runs (96 to 102 atoms): 336 to 845 s each on 16 vCPUs (AMD EPYC)."]}